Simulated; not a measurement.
{"formula": "LaTiGe3", "space_group": "P6_3/mmc", "property": "surface energy and work function", "of": {"face": "(0 0 0 1)", "termination": "half a plane of Ti, with LaGe3 at 1.49 Å beneath it as cut"}, "method": {"name": "r²SCAN on a slab", "program": "dft", "known_error": "In our r²SCAN tests, work functions were 0.2 eV too low on average and up to 0.7 (37 faces of 16 crystals), and five elements' mean surface energies within 21% of measurement; compounds' are untested."}, "notes": ["The surface stress is rough: in our test on one face of a metal, it went from 0.8 to 1.9 N/m with the mesh and the thickness.", "The cut leaves half of one plane on each side, and a face that ends in a whole plane can have very different values.", "The cut breaks 17.5 La–Ge (3.32 Å), 8.7 Ti–Ge (2.62 Å) and 2.9 Ti–Ti (2.97 Å) bonds per nm², for the two new faces together.", "The slab is bare and stoichiometric. A learned potential (PET-OMat) chose its cut and starting positions, from which r²SCAN relaxed it. A reconstruction may have been missed, and no other thickness was tried."], "structure": {"cell": {"a": 6.298, "c": 5.945}, "sites": [["La", "2c", "1/3", "2/3", 0.25], ["Ti", "2a", 0, 0, 0], ["Ge", "6h", 0.8024, 0.6048, 0.25]], "relaxed_in": "r²SCAN", "starting_structure": "a calculated one from the Materials Project", "slab": {"atoms": 60, "thickness_A": 17.8, "surface_cell": {"a": 6.3, "b": 10.91, "gamma": 90.0}}}, "values": {"surface_energy_J_per_m2": 1.33, "work_function_eV": 3.14, "tensile_surface_stress_averaged_over_directions_N_per_m": 0.5, "outer_atoms_move_out_from_slab_middle_A": {"Ti": -0.18}}, "ground_state": {"method": "r²SCAN", "program": "dft", "energy_above_hull_meV_per_atom": 0, "magnetic_order": "none"}, "notes_on_the_results": {"notes": ["Another cut of this face gives 1.3 J/m², as the mean of its two sides."]}, "run_times": {"this_property": ["The learned potential PET-OMat, first guess at the structure, which DFT may not use (10 atoms): 8 s on 4 vCPUs (AMD EPYC).", "The learned potential PET-OMat, screening and relaxations of candidate slabs, 3 runs (at most 112 atoms): from 27 s (1 face) to 3.7 min (12 faces) on 16 vCPUs, summing to 4.8 min.", "r²SCAN relaxation in a fixed cell, 5 runs (cell with vacuum): from 35 s (30 atoms, 36 k-points, 5 steps) to 4.0 min (60 atoms, 15 k-points, 6 steps) on 16 vCPUs (AMD EPYC), summing to 9.5 min.", "r²SCAN single point, 8 runs: from 32 s (20 atoms, 495 k-points) to 3.6 min (60 atoms, 35 k-points, cell with vacuum) on 16 vCPUs (AMD EPYC), summing to 13 min.", "r²SCAN single point, 2 runs (10 atoms): 26 s (891 k-points) and 2.2 min (1,080 k-points) on 4 vCPUs (AMD EPYC).", "Together these used 7.5 vCPU-hours.", "These runs were for 5 cuts of its faces together."]}}